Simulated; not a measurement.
{"formula": "VFeRh2", "space_group": "P4/mmm", "property": "magnetic ground state among collinear orders", "method": {"name": "r²SCAN", "program": "dft", "known_error": "On metals of V to Ni other than oxides and halides in our tests, it told rightly whether a magnet has a net moment or is an antiferromagnet in 82 of 96, made strong magnets' net moments 14% too large on average, and gave moments to 13 of 22 that have no magnetic order. Its competing phases and elements may have used any of our builds. Put on one zero, their energies agreed within 0.13 meV per atom in nine of ten, but about one magnetic run in fifty ended in another state."}, "notes": ["The moments are spins alone, and a site's is that within a sphere whose radius is about 0.4 of its atom's shortest bond.", "Moments that are too large can reverse the polarisation's sign, as they do in iron.", "In our tests r²SCAN made most magnetic metals' net moments too large, a few by over half. A weak moment can be several times too large, and even a large one may not be real."], "caution": "Some of these results are doubtful; see the notes after them.", "structure": {"cell": {"a": 3.86, "c": 3.574}, "sites": [["V", "1a", 0, 0, 0], ["Fe", "1c", 0.5, 0.5, 0], ["Rh", "2e", 0, 0.5, 0.5]], "relaxed_in": "r²SCAN", "starting_structure": "a calculated one from the Alexandria database"}, "values": {"magnetic_order": "ferrimagnetic", "kind_of_order_is_decided_in_this_method": true, "net_moment_μB_per_formula_unit": 2.38, "magnetisation_T": 0.52, "site_moments_μB": {"V": -1.34, "Fe": 3.18, "Rh": 0.42}, "spin_polarisation_at_fermi_level_percent": -57, "list_of_orders": [{"order": "the ground state's order (spins opposed in all of the Fe–V pairs at 2.73 Å, none of the V–V pairs at 3.57 Å, none of the Fe–Fe pairs at 3.57 Å and none at 3.86 Å)", "energy_meV_per_magnetic_atom": 0}, {"order": "spins opposed in all of the Fe–V pairs at 2.73 Å, all of the V–V pairs at 3.57 Å, all of the Fe–Fe pairs at 3.57 Å and none at 3.86 Å (0.9 μB on V)", "energy_meV_per_magnetic_atom": 87}, {"order": "spins opposed in none of the Fe–Fe pairs at 3.57 Å and all at 3.86 Å (no moment on V)", "energy_meV_per_magnetic_atom": 94}]}, "ground_state": {"method": "r²SCAN", "program": "dft", "energy_above_hull_meV_per_atom": 0}, "notes_on_the_results": {"notes": ["By their coarse meshes of k-points, the list's energies can be several meV off.", "The polarisation is averaged over about 0.1 eV, and is negative since it favours the minority spin.", "Spins are opposed in all of the Fe–V pairs at 2.73 Å and in none of the Fe–Fe pairs at 3.57 Å.", "This is the lowest state found from 11 collinear starts. The list's distances and energies, per V or Fe atom, are from rougher runs with fewer k-points, on the structure relaxed from parallel spins. Some spins of a parallel start turned over by themselves, so there is no relaxed parallel state to compare with. The list leaves out further states, from +123 up."]}}